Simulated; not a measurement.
{"formula": "La2Pd4AlSn3", "space_group": "P-4m2", "property": "Mössbauer parameters", "of": {"nucleus": "119Sn"}, "method": {"name": "r²SCAN", "program": "dft", "known_error": "In our tests its isomer shifts missed 27 measured ones by 0.12 mm/s on average, and its splittings were typically a quarter off, and too large for tin(II)."}, "notes": ["The parameters are for atoms at rest. Velocities are for the γ ray of 23.87 keV. The splitting has the sign of eQVzz, for the excited level's tabulated quadrupole moment Q of −132 mb (Stone, IAEA, INDC(NDS)-0833, 2021). A site's number counts its element's sites in the structure's order.", "The isomer shift is against CaSnO₃ or SnO₂, from the density at the nucleus by a straight line that is fitted to the measured shifts of 27 sites. How well it ranks similar crystals hasn't been tested.", "Spin–orbit coupling is left out, which can move the gradients at and beside Sn. In our tests it moved some heavy elements' by next to nothing, and Bi's in Bi₂Se₃ by over half."], "structure": {"cell": {"a": 4.542, "c": 10.669}, "sites": [["La", "2g", 0, 0.5, 0.2497], ["Pd", "1a", 0, 0, 0], ["Pd", "1b", 0.5, 0.5, 0], ["Pd", "2g", 0, 0.5, 0.6227], ["Al", "1c", 0.5, 0.5, 0.5], ["Sn", "1d", 0, 0, 0.5], ["Sn", "2g", 0, 0.5, 0.8688]], "relaxed_in": "r²SCAN", "starting_structure": "a calculated one from the Alexandria database"}, "values": {"sites": {"Sn1": {"isomer_shift_mm_per_s": 1.61, "quadrupole_splitting_mm_per_s": 0.61, "Vzz_1e21_V_per_m2": -7.4, "asymmetry": 0, "Vzz_axis": "along c"}, "Sn2": {"isomer_shift_mm_per_s": 1.73, "quadrupole_splitting_mm_per_s": -0.13, "Vzz_1e21_V_per_m2": 1.62, "asymmetry": 0.04, "Vzz_axis": "along c (towards a neighbouring Pd)"}}, "mean_isomer_shift_mm_per_s": 1.69}, "ground_state": {"method": "r²SCAN", "program": "dft", "energy_above_hull_meV_per_atom": 35, "magnetic_order": "none"}, "notes_on_the_results": {"notes": ["By Löwdin's projections, Sn1's valence shell holds 1.29 s and 2.86 p electrons, of which the p orbital along the axis of Vzz holds 1.04 electrons, and the two across it 0.91 each on average; Sn2's valence shell holds 1.37 s and 2.90 p electrons, of which the p orbital along the axis of Vzz holds 0.93 electrons, and the two across it 0.99 each on average. These counts move charge from anions to cations, so they compare only between sites with like neighbours, and to about 0.03 electron. In our tests an imbalance of under 0.2 electron followed the gradient poorly. In a few test crystals an s electron was worth about +3.6 mm/s of shift, and a p electron −0.4."]}, "run_times": {"this_property": ["r²SCAN single point with electric field gradients (10 atoms, 1,800 k-points): 31 s on 16 vCPUs (AMD EPYC).", "r²SCAN single point with electric field gradients (10 atoms, 800 k-points): 63 s on 4 vCPUs (AMD EPYC).", "r²SCAN single point (10 atoms, 384 k-points): 49 s on 4 vCPUs (AMD EPYC).", "Together these used 16 vCPU-minutes."]}}